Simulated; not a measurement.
{"film": "amorphous Ga–Zn oxide (Ga:Zn = 5:1)", "defect": "one H in an oxygen vacancy", "method": "Plane-wave PAW DFT in VASP 6.6.1, with the potentials In_d, Ga_d_GW, Zn, O and H, at 450 eV, in a periodic amorphous cell of about 72 metal atoms, made self-consistent at the one k-point (¼, ¼, ¼). Each run begins with a rough one in PBEsol, which in a charged cell gives a BRMIX warning, as it starts from neutral atoms. Every run is a single point at a structure that r²SCAN relaxed in our DFT code, in a cell that a learned potential had quenched. A defect's structure is a minimum from a search about one site. It needn't be the lowest there, nor its charge the stable one. The cell has one defect for about 100 O, and a uniform background cancels any charge. Its O are matched to the perfect film's by the least movement, which also names any vacant site, and a distance from the defect is from the nearest of that site and its H. r²SCAN and LAK are meta-GGAs, and HSE06 is a screened hybrid. A shift is a core electron's binding energy, as XPS sees it, less its element's mean in the perfect cell. An initial-state shift has no hole, and is that of the depth of r²SCAN's 1s level, for the metals too. A shift with the hole comes from the cost in total energy of taking an electron from one atom's O 1s, In 3d, Ga 2p or Zn 2p shell and out of the cell, while the valence electrons relax, without spin, and the atoms and the other core electrons are held. That cost less the 1s level's depth is set against its mean over eight O, or two atoms of that metal, drawn at random from the perfect cell, and the difference is added to the initial-state shift. A defect's cell is aligned with the perfect one on the levels of the half of the atoms that lie furthest from the defect. The atoms described are any hydroxyl's O, the nearest metal to any H on metal and, where electrons are trapped, the nearby metal or pair of metals whose spheres gain most s electrons in r²SCAN. Beside an H, those must also match the metals that hold the electrons in our DFT code. If that leaves no O or no metal, the most changed one is added, which is that within 4 Å whose 1s level the defect moves most, up or down. In, Ga and Zn count as bonded to O within 2.65, 2.35 and 2.5 Å, and to H within 2.45, 2.2 and 2.25, and H to O within 1.3.", "film's_making": "The film is modelled by 8 cubic, periodic and stoichiometric cells of 174 atoms, with no surface and no hydrogen of their own. A learned potential cooled each from a melt, at 10 K/ps from 1,900 to 700 K, at no pressure. r²SCAN relaxed the cells to zero pressure, though a cube keeps a shear stress of about 1 GPa, and aged them: it put a vacancy (neutral, and +2) or a proton at each O, or a hydride beside each metal atom, relaxed, undid that and relaxed again, and kept any form that was over 0.04 eV lower with no O–O or metal–metal bond. A wider search can still find lower ones. A sputtered or ALD film isn't made so, and its structure may differ.", "known_errors": "An initial-state shift can have the wrong sign beside a defect: in our first 450 or so defects, r²SCAN's hole added 0.4 to 1.0 eV at a hydroxyl, and took 0.3 to 1.0 eV from a metal with trapped electrons, 0.2 ± 0.1 from a hydride's metal and 0.1 ± 0.2 from an O beside a vacancy. Beside a charged defect that was alone, with no free carriers, the shifts would be roughly 0.2 eV higher for each positive charge and lower for each negative one, which can be 100% of them, and that isn't added. The few drawn atoms leave the zero of the shifts with a hole unsure by about 0.04 eV, or 8% of a shift of 0.5 eV. In five defects' cells, a cutoff of 600 eV or four k-points moved r²SCAN's shifts by at most 0.01 eV, or 2% of their mean size. Between gases, such shifts were within about 5% of those of PySCF with all electrons, though each metal had only two or three gases. No larger cell was tried, and no second code has repeated a film.", "lab_check": "Against hydroxyls' measured O 1s shifts in eight crystalline hydroxides and oxyhydroxides, r²SCAN's were 14% (0.16 eV) off on average, mostly too small, which passes our bar of 25%. LAK's and HSE06's were 12% off. In amorphous InGaZnO₄, ZnGa₂O₄ and ZnAl₂O₄, seven separations of O 1s from a metal's line, less the same in that metal's own oxide, were 92% (0.23 eV) off in r²SCAN, which misses that bar, though the sources themselves scatter by 0.1 to 0.3 eV. The shifts of metal–metal bonds in GaSe and InSe had the right sign and were 33% too small, but are too few for a test. No shift at a vacancy or a hydride was checked.", "series": "XPS shifts: single H atoms in oxygen vacancies in amorphous Ga–Zn oxide (Ga:Zn = 5:1)", "cell": {"name": "cell 4, site 130", "atoms_with_no_defect": "Ga60 Zn12 O102", "side_Å": 12.78, "film's_density_g/cm³": 5.2}, "charge": "+1", "hydrogen_is": "H on metal", "metals_about_the_vacant_site_in_the_perfect_film": "Ga3", "atoms_within_4_Å_of_the_defect_or_described_below,_by_their_numbers_in_this_cell,_xyz_in_Å": "the vacant site: 0.25 0.20 -0.68; H 173: 0.00 0.00 0.00; Ga 3: 0.95 -1.09 0.69; Ga 55: -0.92 1.51 -0.07; O 90: -1.23 0.85 -1.86; O 166: 1.71 -0.41 -2.26; Ga 44: 0.09 0.17 -2.95; O 111: 2.19 0.00 1.51; O 117: -0.34 -2.31 1.27; O 144: 0.46 2.57 0.63; O 150: -2.10 1.21 1.34; O 130: 1.75 -2.38 -0.35; Ga 34: 1.73 1.80 1.88; Ga 21: 3.15 0.83 -2.31; O 136: 0.32 1.14 3.24; O 107: 2.33 2.46 -2.36; Ga 38: 2.35 -2.24 -2.07; O 74: -0.89 -1.13 -3.77; Zn 63: 1.55 3.51 -0.91; O 76: -2.18 2.80 -0.59; Ga 49: -1.53 1.33 3.09; Ga 27: -3.12 0.94 -2.11; O 140: -1.95 -0.59 3.17; Ga 39: -1.00 -2.11 2.98; O 86: 0.86 1.09 -4.42; O 131: 3.07 2.57 0.76", "atoms": [{"line": "O 1s of atom 90", "is": "the most changed O within 4 Å", "neighbours_(and_how_many_O_each_metal_has)": "Ga at 1.84 Å (4 O), Ga at 1.92 Å (4 O), Ga at 1.93 Å (4 O)", "from_the_defect_Å": 2.0, "in_the_perfect_film": "Ga at 1.84 Å (4 O), Ga at 1.91 Å (5 O), Ga at 2.03 Å (5 O)", "moved_from_there_Å": 0.6, "initial-state_shift_in_r²SCAN_eV": 0.61, "of_which_the_change_from_the_perfect_film_eV": 0.84, "shift_with_the_hole_eV": {"r²SCAN": 0.55, "LAK": 0.56, "HSE06": 0.59}}, {"line": "Ga 2p of atom 3", "is": "the nearest metal to an H on metal", "neighbours": "O at 1.84, 1.84 and 1.87 Å; H at 1.60 Å; nearest metal Zn at 2.97 Å", "from_the_defect_Å": 1.6, "in_the_perfect_film": "O at 1.81, 1.84, 1.85 and 1.87 Å; nearest metal Zn at 2.98 Å", "moved_from_there_Å": 0.24, "initial-state_shift_in_r²SCAN_eV": 0.45, "of_which_the_change_from_the_perfect_film_eV": 0.43, "shift_with_the_hole_eV": {"r²SCAN": 0.25, "LAK": 0.25, "HSE06": 0.25}}], "other_atoms_within_4_Å": {"columns": "the atom (and its neighbours), its distance from the defect in Å, its initial-state shift in r²SCAN, and the change in that from the perfect film, in eV", "rows": ["Ga 55 (4 O and 1 H, was 5 O) 1.77 0.17 0.44", "O 166 (Ga3) 2.23 0.41 0.38", "Ga 44 (4 O, was 5 O) 2.27 0.34 0.38", "O 111 (Ga2Zn) 2.66 0.13 -0.04", "O 117 (Ga3) 2.66 0.45 0.09", "O 144 (Ga2Zn2) 2.69 0.52 0.39", "O 150 (Ga3) 2.77 -0.54 0.03", "O 130 (Ga3) 2.97 0.14 -0.11", "Ga 34 (5 O) 3.13 0.16 0.07", "Ga 21 (4 O) 3.38 0.09 0.10", "O 136 (Ga3) 3.45 -0.20 0.05", "O 107 (GaZn2) 3.49 -0.24 0.12", "Ga 38 (5 O) 3.51 0.15 0.09", "O 74 (Ga2Zn) 3.56 0.01 0.18", "Zn 63 (5 O) 3.56 -0.20 0.06", "O 76 (Ga3) 3.56 -0.49 0.09", "Ga 49 (5 O) 3.69 -0.08 -0.08", "Ga 27 (4 O) 3.74 0.04 0.33", "O 140 (Ga3) 3.77 -0.27 -0.05", "Ga 39 (4 O) 3.79 -0.16 0.00", "O 86 (Ga2Zn2) 3.89 0.76 0.41", "O 131 (Ga3Zn) 3.96 -0.12 -0.06"]}, "initial-state_shifts_in_r²SCAN_of_the_cell's_101_O": {"mean_change_from_the_perfect_film_of_the_14_within_4_Å_eV": 0.16, "greatest_eV": {"here": 0.93, "at_the_same_sites_in_the_perfect_film": 0.96}, "number_over_+0.8_eV": {"here": 1, "at_the_same_sites_in_the_perfect_film": 2}}, "rough_addition_to_the_shifts_beside_the_defect_if_it_were_alone,_with_no_background_or_free_carriers,_as_a_point_charge_in_the_film's_calculated_static_permittivity_eV": 0.24, "mean_seconds_for_one_hole_on_16_vCPUs,_with_the_last_two_starting_from_r²SCAN's_orbitals": {"the start in PBEsol": 236, "r²SCAN": 334, "LAK": 378, "HSE06": 2808}, "run_times": ["r²SCAN ground state, with core levels and field gradients, in VASP, 2 runs (174 atoms): 527 to 1,341 s each on 16 vCPUs (AMD EPYC, Intel Xeon).", "single points with a core hole in r²SCAN, then LAK, then HSE06, in VASP, 2 runs (174 atoms): 3,463 to 4,052 s each on 16 vCPUs (AMD EPYC, Intel Xeon).", "LAK ground state, with core levels and field gradients, in VASP (174 atoms): 677 s on 16 vCPUs (AMD EPYC).", "HSE06 ground state, with core levels and field gradients, in VASP (174 atoms): 3,916 s on 16 vCPUs (Intel Xeon)."]}